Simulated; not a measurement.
{"formula": "Rb2HfGe3O9", "space_group": "P6_3/m", "property": "refractive index and optical absorption", "method": {"name": "r²SCAN by independent particles, moved to HSE06's gap, without excitons, local fields, phonons or spin–orbit coupling", "program": "dft", "known_error": "In our tests on 54 crystals with direct gaps over 1.2 eV, it missed the refractive index measured below the gap by 3% on average, while Abbe numbers were about a quarter too high, and absorption near the edge was often only half the measured."}, "notes": ["The remaining notes are on the crystal's structure and ground state.", "The gap in r²SCAN is typically 20 to 30% too narrow, by our tests."], "structure": {"cell": {"a": 7.193, "c": 10.639}, "sites": [["Rb", "4f", "1/3", "2/3", 0.057], ["Hf", "2b", 0, 0, 0], ["Ge", "6h", 0.3753, 0.1271, 0.25], ["O", "6h", 0.4807, 0.4081, 0.25], ["O", "12i", 0.0167, 0.7716, 0.6108]], "relaxed_in": "r²SCAN", "starting_structure": "a guess, made by putting other elements into another crystal's structure, and relaxing or resizing it with learned potentials"}, "values": {"refractive_index_at_long_wavelengths": 1.69, "electronic_permittivity": 2.86, "refractive_index_at_589_nm": 1.71, "refractive_index_at_589_nm_by_polarisation": {"across c": 1.7, "along c": 1.74}, "birefringence_at_long_wavelengths": 0.041, "birefringence_at_589_nm": 0.044, "abbe_number": 51, "onset_of_direct_absorption_at_1_per_μm_eV": 5.95, "onset_above_band_gap_eV": 0.42, "onset_of_direct_absorption_at_10_per_μm_eV": 6.65, "direct_absorption_at_589_nm_per_μm": 0, "efficiency_of_an_ideal_solar_cell_0.5_μm_thick_by_direct_absorption_percent": 0.0}, "ground_state": {"method": "r²SCAN", "program": "dft", "energy_above_hull_meV_per_atom": 0, "magnetic_order": "none"}, "notes_on_the_results": {"notes": ["Every transition is moved up by 1.15 eV, which makes the least direct gap 5.71 eV, as in HSE06. The band gap in HSE06 is 5.53 eV, and without phonons nothing is absorbed between the two.", "The transition across r²SCAN's least direct gap, at Γ, is forbidden or nearly so: its Kane energy 2|p|²/m is under 0.01 eV. The first transition at that point whose mean Kane energy is 1 eV or more lies 0.24 eV higher.", "The polarisations' onsets lie close together: their spread, from where one reaches 1 per μm to where all do, is 0.02 eV.", "Up to 13 eV, the mean ε₂, smoothed by 0.1 eV, has peaks of 3.8 at 8.4 eV and 2.6 at 11.4 eV.", "The onsets share the error of HSE06's gap. In our tests on crystals other than halides to which it gave 4 to 6 eV, HSE06 missed 14 measured band gaps by 0.4 eV on average, nearly always too narrow, and 28 edges of absorption by as much, either way."]}, "run_times": {"this_property": ["HSE06 single point with band energies (30 atoms, 18 k-points, bands at 2 k-points): 38 s on 16 vCPUs (AMD EPYC).", "r²SCAN single point with independent-particle optics (30 atoms, 48 k-points, 248 bands, k·p interpolation between the k-points): 3.2 min on 4 vCPUs (Intel Xeon).", "r²SCAN single point with independent-particle optics (30 atoms, 48 k-points, 1 k-point for the optics, 70 empty bands): 43 s on 4 vCPUs (Intel Xeon).", "Together these used 26 vCPU-minutes."]}}